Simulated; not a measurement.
{"formula": "AgPbBiSe3", "space_group": "P2_1/m", "property": "orbital make-up of the electronic states", "method": {"name": "r²SCAN+rVV10, with Löwdin's projections of the states", "program": "our DFT code", "known_error": "In our tests on 61 crystals, our DFT code and VASP agreed within 0.05 eV on a centre and 1 point on a share nine times in ten, but another choice of orbitals often changes a share by 10 to 60% of itself, and typically moves a centre by 0.1 eV, or by 0.3 for an early metal's d and 0.7 for a metal's p."}, "notes": ["Our DFT code projects the states on free atoms' orbitals, made orthogonal by Löwdin's method, and our own script averages over energy, so counts and shares are approximate.", "A shell's centre is the mean energy of the middle 80% of its filled states, over all its element's atoms, and its marks are the means around their 10% and 90% points. Its count includes its share of the bonds, so a formally empty shell has one too.", "Energies are from the valence-band top, and states are counted down to −12 eV, or −17 for Pb 6s, Pb 6p, Bi 6s, Bi 6p and Se 4p. A shell may have gaps between its marks, so its centre is a mean and needn't be a level. Weight in a distant band can pull a mark far out, and the centre too.", "The shares of the highest filled and the lowest empty state are means over any states that are degenerate with them. Those within 0.3 eV can differ, since a flatter band nearby can outweigh that state.", "The rest of the states lies in shells that aren't named, such as most elements' outer s, or in no orbital, as between the atoms. Most metals' empty p shells aren't projected on, so their neighbours' counts and shares take in part of that weight.", "These states are calculated without spin–orbit coupling, which would split Bi 6p, Pb 6p and Se 4p, and could mix or swap the make-up of the band edges.", "The remaining notes are on the crystal's structure and ground state.", "The ground state's two gaps alone don't show whether spin–orbit coupling has inverted the bands.", "r²SCAN+rVV10 puts Cu's and Ag's filled d levels too high, so such a compound's gap is typically 0.6 to 1.1 eV too narrow, and can close.", "With spin–orbit coupling a gap in r²SCAN+rVV10 is usually too narrow, unless the bands are inverted, so it needn't be nearer the real one than the gap without."], "values": {"filled_shells": {"Ag 4d": {"electrons_per_atom": 9.8, "centre_eV": -3.79, "lower_mark_eV": -4.7, "upper_mark_eV": -1.9}, "Pb 6s": {"electrons_per_atom": 2.0, "centre_eV": -7.52, "lower_mark_eV": -9.2, "upper_mark_eV": -2.2}, "Pb 6p": {"electrons_per_atom": 1.6, "centre_eV": null, "lower_mark_eV": null, "upper_mark_eV": -1.1}, "Bi 6s": {"electrons_per_atom": 2.0, "centre_eV": -10.36, "lower_mark_eV": -13.7, "upper_mark_eV": -3.6}, "Bi 6p": {"electrons_per_atom": 2.3, "centre_eV": null, "lower_mark_eV": null, "upper_mark_eV": -1.8}, "Se 4p": {"electrons_per_atom": 4.6, "centre_eV": -2.29, "lower_mark_eV": -5.1, "upper_mark_eV": -0.6}}, "shares_within_0.3_eV_of_the_valence_band_top_percent": {"Se 4p": 76, "Ag 4d": 13, "Pb 6p": 3, "Bi 6s": 3, "Pb 6s": 3, "Bi 6p": 1, "the rest": 2}, "shares_within_0.3_eV_of_the_conduction_band_bottom_percent": {"Bi 6p": 36, "Pb 6p": 31, "Se 4p": 14, "Ag 4d": 1, "the rest": 17}, "shares_of_the_highest_filled_state_percent": {"Se 4p": 78, "Ag 4d": 11, "Pb 6s": 4, "Bi 6s": 4, "Pb 6p": 1, "the rest": 1}, "shares_of_the_lowest_empty_state_percent": {"Bi 6p": 39, "Pb 6p": 32, "Se 4p": 10, "Ag 4d": 1, "the rest": 18}}, "structure": {"cell": {"a": 8.441, "b": 4.151, "c": 9.297, "beta": 102.26}, "sites": [["Ag", "2e", 0.0792, 0.25, 0.0883], ["Pb", "2e", 0.2035, 0.25, 0.7655], ["Bi", "2e", 0.6813, 0.25, 0.6477], ["Se", "2e", 0.0898, 0.25, 0.3785], ["Se", "2e", 0.5711, 0.25, 0.3372], ["Se", "2e", 0.7399, 0.25, 0.9888]], "relaxed_in": "r²SCAN+rVV10", "starting_structure": "a calculated one from the Alexandria database"}, "ground_state": {"method": "r²SCAN+rVV10", "program": "our DFT code", "energy_above_hull_meV_per_atom": 43, "magnetic_order": "none"}, "notes_on_the_results": {"notes": ["Part of Pb 6p lies far down, among the s bands, which pull its lower mark down to −12.0 eV, and can pull its centre too, which comes out at −3.79 eV, so neither is given as a value.", "Part of Bi 6p lies far down, among the s bands, which pull its lower mark down to −11.0 eV, and can pull its centre too, which comes out at −4.08 eV, so neither is given as a value."]}, "run_times": {"this_property": ["Our DFT code, r²SCAN+rVV10 single point with density of states (12 atoms, 54 k-points, 588-point k-mesh for the density of states): 86 s on 16 vCPUs (Intel Xeon)."]}}